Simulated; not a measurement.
{"formula": "Ba2MgAg3In4", "space_group": "P-4m2", "property": "Bader charges", "method": {"name": "r²SCAN, with Bader's analysis of the density", "program": "our DFT code", "known_error": "In our tests on over 100 crystals, our DFT code's and VASP's mean charges of an element differed by 0.01 e in the median, and by about 0.3 e at most, in perchlorates, where our DFT code's match a calculation with all the electrons."}, "notes": ["Sites are numbered by element in the order of the structure's list, and are given only where an element's atoms differ by 0.05 e or more.", "A Bader charge is not an oxidation state: in a salt it's usually smaller, and in an alloy it also counts how the atoms share the space.", "Our own script averages the atoms' charges, and gives any maximum of the density on a bond between two like atoms of a non-metal or metalloid to those atoms.", "Electrons between the atoms, as in an electride, count as an atom's unless the density has a maximum there."], "values": {"mean_charges_e": {"Ba": 1.26, "Mg": 1.32, "Ag": -0.72, "In": -0.42}, "charges_of_unlike_sites_e": {"In1": 0.0, "In2": 0.01, "In3": -0.85}, "mean_basin_volumes_Å3": {"Ba": 28.9, "Mg": 9.7, "Ag": 27.7, "In": 31.1}}, "structure": {"cell": {"a": 4.768, "c": 12.105}, "sites": [["Ba", "2g", 0, 0.5, 0.253], ["Mg", "1a", 0, 0, 0], ["Ag", "1b", 0.5, 0.5, 0], ["Ag", "2g", 0, 0.5, 0.6319], ["In", "1c", 0.5, 0.5, 0.5], ["In", "1d", 0, 0, 0.5], ["In", "2g", 0, 0.5, 0.8657]], "relaxed_in": "r²SCAN", "starting_structure": "a calculated one from the Alexandria database"}, "ground_state": {"method": "r²SCAN", "program": "our DFT code", "energy_above_hull_meV_per_atom": 87, "magnetic_order": "none"}, "run_times": {"this_property": ["Our DFT code, r²SCAN single point with Bader charges (10 atoms, 300 k-points): 64 s on 4 vCPUs (Intel Xeon)."]}}